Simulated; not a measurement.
{"formula": "Bi7O5F11", "space_group": "C2", "property": "relaxed structure and ground state", "method": {"name": "PBE0", "program": "dft", "in_general": "The crystal is relaxed with density functional theory in a plane-wave PAW code, using PBE0, a hybrid functional with a quarter of exact exchange, with spin. DFT starts from a learned potential's guess (PET-MAD or PET-OMat) where that lies near the starting structure, and from the starting structure too where the guess goes far. A few collinear magnetic orders are tried wherever a moment survives, and the relaxation keeps the starting symmetry unless such an order lowers it. All this is at 0 K, for perfectly ordered crystals, without zero-point energy, spin–orbit coupling, a Hubbard U or long-range dispersion forces. Here r²SCAN relaxes each crystal first and searches its magnetic orders. PBE0 then relaxes it again on a coarser k-mesh, and its energy is corrected to the usual mesh by the change that r²SCAN shows between the two. In HSE06, where we tested it, that leaves an error of about 2 meV per atom in an insulator, and up to 20 in a metal. Where both functionals give a crystal no moments and a gap of over 0.15 eV, and r²SCAN shows that the coarser mesh displaces its structure, that is corrected in the same way.", "caveats": ["Spin–orbit coupling, which is left out, may narrow this gap. In our tests on 266 insulators with bismuth, pooled over methods from PBE and r²SCAN to hybrids and G₀W₀, it took 0.45 eV off the gap in the median, and up to 1.7."]}, "structure": {"cell": {"a": 13.598, "b": 5.606, "c": 9.194, "beta": 96.02}, "sites": [["Bi", "2a", 0, 0, 0], ["Bi", "4c", 0.0675, 0.6143, 0.7134], ["Bi", "4c", 0.1244, 0.0213, 0.4218], ["Bi", "4c", 0.1928, 0.6039, 0.1386], ["O", "2b", 0, 0.8124, 0.5], ["O", "4c", 0.0562, 0.8303, 0.2265], ["O", "4c", 0.1053, 0.7344, 0.9513], ["F", "2b", 0, 0.3028, 0.5], ["F", "4c", 0.0571, 0.343, 0.2149], ["F", "4c", 0.1438, 0.9663, 0.692], ["F", "4c", 0.1826, 0.2499, 0.9822], ["F", "4c", 0.1892, 0.6677, 0.464], ["F", "4c", 0.2435, 0.9626, 0.2442]], "relaxed_in": "PBE0", "starting_structure": "a measured one from the Crystallography Open Database", "before_relaxation": {"space_group": "C2", "cell": {"a": 13.524, "b": 5.529, "c": 9.189, "beta": 96.17}, "sites": [["Bi", "2a", 0, 0, 0], ["Bi", "4c", 0.0689, 0.6034, 0.7129], ["Bi", "4c", 0.1258, 0.0182, 0.4208], ["Bi", "4c", 0.1939, 0.5904, 0.1396], ["O", "2b", 0, 0.7394, 0.5], ["O", "4c", 0.076, 0.8084, 0.23], ["O", "4c", 0.101, 0.7234, 0.958], ["F", "2b", 0, 0.3204, 0.5], ["F", "4c", 0.053, 0.3134, 0.215], ["F", "4c", 0.141, 0.9934, 0.703], ["F", "4c", 0.181, 0.2354, 0.983], ["F", "4c", 0.195, 0.6744, 0.446], ["F", "4c", 0.245, 0.9864, 0.233]]}}, "values": {"volume_Å3_per_atom": 15.15, "density_g_per_cm3": 8.35, "formation_energy_eV_per_atom": -2.048, "band_gap_eV": 6.07, "least_direct_gap_eV": 6.07, "magnetic_order": "none"}, "measured": ["Measured at 293 K: a = 13.524 Å, b = 5.529 Å, c = 9.189 Å and β = 96.17° (European Journal of Solid State and Inorganic Chemistry 31, 943, 1994; COD 6000685). The relaxed volume is 2.0% larger. In the measured cell, the relaxed fractional coordinates put the farthest atom 0.37 Å from its measured place. One F atom's nearest neighbours in the measured crystal include O at 2.32 Å, and in the relaxed one those two lie 2.86 Å apart."], "notes_on_the_results": {"notes": ["Relaxed Bi₇O₅F₁₁: space group C2, 23 atoms in the primitive cell, 15.15 Å³ per atom, 8.35 g/cm³", "Neighbours: Bi1 has 4 O (2 at 2.15 and 2 at 2.34 Å) and 4 F (2 at 2.81 and 2 at 2.87 Å). Bi2 has 3 O (1 at 2.19, 1 at 2.29 and 1 at 2.36 Å) and 4 F at 2.25 to 2.71 Å [1 more F at 2.98 Å]. Bi3 has 6 F at 2.19 to 2.76 Å and 2 O at 2.21 and 2.24 Å. Bi4 has 2 O at 2.12 and 2.46 Å and 5 F at 2.27 to 2.69 Å [1 more F at 3.02 Å]. O1 and O2 have 4 Bi at 2.19 to 2.46 Å. O3 has 3 Bi (1 at 2.12, 1 at 2.15 and 1 at 2.29 Å). F1 and F2 have 4 Bi at 2.42 to 2.81 Å. F3 and F6 have 3 Bi at 2.25 to 2.70 Å. F4 has 3 Bi (1 at 2.27, 1 at 2.45 and 1 at 2.87 Å, the nearest two 125° apart). F5 has 2 Bi at 2.19 and 2.76 Å (132° apart). The shortest Bi–Bi distance is 3.57 Å.", "DFT ends in this structure both from the starting structure and from a learned potential's guess. Those two relaxations were in r²SCAN, from whose result PBE0 went on.", "Formation energy: −2.048 eV per atom, from rhombohedral Bi (space group R-3m), O₂ molecules and F₂ molecules.", "Magnetism: no moments.", "r²SCAN had relaxed the crystal to 14.89 Å³ per atom.", "Band gap (PBE0): 6.07 eV, direct, at the zone-boundary point k = (1, 0, 0). The conduction bands are as low at the zone-boundary point k = (0, 0, 0.5), to within 0.01 eV. Spin–orbit coupling, which is left out, may narrow this gap. In our tests on 266 insulators with bismuth, pooled over methods from PBE and r²SCAN to hybrids and G₀W₀, it took 0.45 eV off the gap in the median, and up to 1.7. On this structure r²SCAN's gap is 4.59 eV, and direct. Here k is in the reciprocal axes of the conventional cell."]}, "run_times": {"this_calculation": ["The learned potential PET-MAD, first guess at the structure, which DFT may not use (23 atoms): 12 s on 4 vCPUs (AMD EPYC).", "r²SCAN single point, 3 runs (23 atoms): from 7 s (12 k-points) to 36 s (30 k-points, spin-polarised) on 4 vCPUs (AMD EPYC), summing to 79 s.", "r²SCAN single point, 2 runs (23 atoms, 108 k-points): 13 s each on 16 vCPUs (AMD EPYC).", "r²SCAN relaxation, 2 runs (23 atoms, 7 steps): 11 s (24 k-points) and 17 s (30 k-points) on 16 vCPUs (AMD EPYC).", "PBE0 relaxation (23 atoms, 12 k-points, 8 steps): 2.5 min on 16 vCPUs (Intel Xeon).", "r²SCAN single point with band energies, 2 runs (23 atoms, 30 k-points): 14 s (bands at 79 k-points) and 23 s (bands at 41 k-points) on 16 vCPUs.", "PBE0 single point with band energies (23 atoms, 24 k-points, bands at 5 k-points): 53 s on 16 vCPUs (AMD EPYC).", "Together these used 85 vCPU-minutes."]}}